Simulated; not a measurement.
{"step": "Ru(MeCp)2* + O* → Ru(cyclo[C(CH2)CHCHCHCH])(MeCp)* + OH*", "covered_by": "O*, 12 in the cell, or 7.5 a nm²", "abbreviations": {"MeCp": "methylcyclopentadienyl, C6H7"}, "face": "Ru(0001)", "about": "Part of a network of reactions for the thermal atomic layer deposition of Ru on itself. The slab was cut from the crystal at rev-vdW-DF2's lattice (a = 2.711, c = 4.276 Å), and is 6.4 Å thick, with its lowest 50% of atoms held. In rev-vdW-DF2's tests of this slab with Cl, CO and an adatom, a finer k-mesh than the energies' moved an energy of adsorption by up to 0.01 eV (0.5%), a wider cell (where the site was the same) by 0.01 eV (0.6%), and more held layers by 0.07 eV (3.3%), where the percentages are of those energies' mean size.", "method": "Plane-wave PAW DFT in our DFT code. rev-vdW-DF2 made the structures and vibrations, from starts that learned potentials proposed, and r²SCAN+rVV10, optB88-vdW and RPBE are single points on those structures. optB88-vdW is close kin to rev-vdW-DF2, so their agreement shows little. RPBE has no dispersion, so it binds large fragments too weakly, to the slab and to each other. A star marks what is adsorbed. Energies are electronic, with no zero-point energy unless they say so. PET-MAD ran with D3 dispersion. The slab is Ru100, with its lowest 50 atoms held, in a cell of 1.59 nm² by 27.5 Å, with a dipole correction. Its k-mesh is 2×2 shifted for structures and 3×3 shifted for energies, which are extrapolated from a Gaussian smearing of 0.2 eV. Each energy had a search for lower electronic states. rev-vdW-DF2's also tested for a magnet, and the other methods have spin only where it found one. In a bond or a structure the slab's atoms are marked (s) and the layer's (l), and z is from the slab's highest atom under the layer alone. Atoms count as bonded within 1.22 times the sum of their covalent radii plus 0.1 Å, and hollows of different stacking aren't told apart. Wavenumbers are with the slab held still, so by the reduced mass the stretch of a bond to one of its atoms is too low, by up to about half where that atom is much the lighter. The layer is held still too, so the stretch of a heavy atom's bond to one of its light atoms can be several times too low. The layer's copies are spectators, and whatever the equation names is added to them. Every structure has that same count, which stay whole on the slab but are arranged anew, and its energy is taken against the layer alone, as its own search arranged it, which needn't be the lowest way. What is added can squeeze the spectators into the rest of a small cell, which can cost more than on a wide face at this coverage. Only a metal atom that is added, bare or in a complex, may bond to spectators, and not if one of its ligands is their like. Any other bond to one counts as another species, and so as another step. Whether such a layer would form, or last at a process's temperature, isn't tested here. Each reactant and product is at its lowest found, in a cell of its own with the whole layer. But Ru(MeCp)2* was sought by landing the free molecule, so a lower form may lie behind a barrier. A path may pass through such a form, and the values still count from the given one.", "the_layer_alone_in_rev-vdW-DF2": {"copies_by_their_bonds": {"O to 3 Ru": 12}}, "search": "The learned potential PET-MAD began 18 scans and 40 guesses with the bonds half made, tried tops in 64 further arrangements of the spectators, and refined the lowest. DFT tried 3 of its lowest paths, and a lower one may exist. Moves between sites, of the spectators too, are taken to be faster than the step.", "known_errors": ["Against 15 barriers of small molecules on Ru, Rh, Ir and NiAl, derived from measurements (three are those of functionals that match molecular beams, one of them RPBE), the mean absolute error was 0.41 eV (46% of the mean size) in rev-vdW-DF2, 0.50 (55%) in r²SCAN+rVV10, 0.35 (39%) in optB88-vdW and 0.16 (18%) in RPBE. On average rev-vdW-DF2 put the 7 from the gas 0.56 eV (77%) too low, the 5 splittings on the surface 0.29 eV (31%) too low and the 3 recombinations 0.28 eV (22%) too high. In rev-vdW-DF2, 29 differences between them of over 0.2 eV (0.87 on average) were 58% off, and 86% had the right sign. So rev-vdW-DF2 missed our pass mark (0.2 eV and 25%, with differences under 50% off and 85% right in sign). RPBE met it. Trends between faces are barely tested. No measured case had a halogen, a precursor or a large ligand, or was on Mo or a silicide.", "In all 26 whole reactions that were checked against tabulated enthalpies (of metal halides, carbonyls and RuO₄), all four methods put the way from the gaseous precursor to the film too far uphill, by a mean 1.6 to 1.9 eV a molecule (47% to 57% of the mean size). Their spread doesn't show this error, and how it's shared among the steps is unknown.", "That check is of clean faces. Among spectators only two values were checked, water's binding among O on Ru and CO's barrier to burning among O on Rh (with 0.44 of a layer, against the measured 0.5), and the mean absolute error was 0.18 eV (20% of the mean size) in rev-vdW-DF2, 0.33 (37%) in r²SCAN+rVV10, 0.18 (21%) in optB88-vdW and 0.27 (30%) in RPBE. These are too few for a pass.", "A lower arrangement may exist. A fragment that is no step's reactant has seldom had such a start.", "Of 161 random states and tops on covered faces, a search twice as long from another seed found one lower by over 0.1 eV for 29 (18%), by 1.12 eV at most, and only a higher one for 25. It found one for 1 of the 2 that had none.", "In 14 random cases with no spin in the narrower cells, VASP's r²SCAN+rVV10 gave the saddles' heights over their two ends within 0.008 eV of this program's on average (1.0% of their mean size), and 0.04 eV at worst."], "outcome": "The top is a saddle that was converged on DFT's forces, with a negative curvature along its mode. DFT relaxations from its two sides gave the structures before and after it. Those could stop at 0.05 eV/Å, so either may be a shelf and no true minimum.", "top_above_the_reactants_eV": {"covered": {"rev-vdW-DF2": 1.62, "r²SCAN+rVV10": 1.7, "optB88-vdW": 1.47, "RPBE": 1.25, "range": "0.45 eV, 30% of their mean size (0.23 eV without RPBE)"}, "clean": {"rev-vdW-DF2": 1.45, "r²SCAN+rVV10": 1.54, "optB88-vdW": 1.55, "RPBE": 1.68}}, "rise_of_the_top_from_the_clean_face_eV": {"rev-vdW-DF2": 0.81, "r²SCAN+rVV10": 0.98, "optB88-vdW": 0.52, "RPBE": 0.24, "range": "0.74 eV, 116% of their mean size (0.46 eV without RPBE)", "signs": "agree"}, "rates": {"about": "By transition-state theory, at kT/h over the highest in free energy of the top and the two sides, with no tunnelling, diffusion or count of equivalent paths. Where two fragments meet, a constant is per site, and is to be multiplied by both coverages. The adsorbate's atoms vibrate harmonically on a rigid slab, with imaginary modes and those under 50 cm⁻¹ raised to that, which understates the entropy of what is loosely bound. They leave out the layer's own vibrations and the entropy of its arrangements. The products apart have no energy here, so no rise to them is counted.", "°C": [200, 300, 400], "forward": {"rev-vdW-DF2_zero_point_change_to_the_top_eV": -0.06, "rev-vdW-DF2_prefactor_over_the_top_at_300_°C_per_s": "1.7e+13", "log10_rate_constant_per_s": {"rev-vdW-DF2": [-3.4, -0.4, 1.6], "r²SCAN+rVV10": [-4.2, -1.2, 1.0], "optB88-vdW": [-1.9, 0.8, 2.7], "RPBE": [0.5, 2.8, 4.4], "range": [4.7, 4.0, 3.4], "range_without_RPBE": [2.3, 2.0, 1.7]}}}, "in_rev-vdW-DF2": {"apart": {"Ru(MeCp)2*": "C to 1 Ru (×2); C to 2 Ru; H to 1 Ru", "O*": "O to 3 Ru"}, "along_the_path": {"before": {"eV_against_the_top_on_the_structures_mesh": -1.08, "parting_C15–H18_Å": 1.1, "forming_H18–O28_Å": 2.13, "bonded": "O to 3 Ru"}, "top": {"eV_against_the_top_on_the_structures_mesh": 0.0, "parting_C15–H18_Å": 1.63, "forming_H18–O28_Å": 1.06, "bonded": "O to 3 Ru"}, "after": {"eV_against_the_top_on_the_structures_mesh": -0.24, "parting_C15–H18_Å": 2.47, "forming_H18–O28_Å": 0.98, "bonded": "O to 2 Ru"}}, "at_the_top": {"bonds_to_the_slab_Å": {"O28–Ru(s)": [2.1, 2.11, 2.29]}, "own_bonds_Å": {"Ru1–C6": 2.21, "C2–C6": 1.49, "Ru1–C7": 2.21, "C6–C7": 1.44, "Ru1–C9": 2.19, "C7–C9": 1.43, "Ru1–C11": 2.17, "C9–C11": 1.44, "Ru1–C13": 2.17, "C6–C13": 1.44, "C11–C13": 1.44, "Ru1–C19": 2.19, "C15–C19": 1.41, "Ru1–C20": 2.19, "C19–C20": 1.46, "Ru1–C22": 2.18, "C20–C22": 1.43, "Ru1–C24": 2.22, "C22–C24": 1.43, "Ru1–C26": 2.21, "C19–C26": 1.45, "C24–C26": 1.42}, "bader_charge_e": -0.09, "bader_charges_e": {"Ru1": 0.67, "C2": 0.04, "C6": -0.07, "C7": -0.11, "C9": -0.1, "C11": -0.1, "C13": -0.1, "C15": -0.13, "C19": -0.08, "C20": -0.19, "C22": -0.08, "C24": -0.07, "C26": -0.1, "O28": -0.98}, "work_function_eV": {"the_layer_alone": 6.06, "with_it": 4.31}, "wavenumbers_cm-1": "229i 26 30 38 44 51 57 81 123 155 180 211 226 286 311 318 332 372 401 406 425 450 474 554 576 577 592 601 613 671 688 729 790 805 808 821 822 850 854 857 876 893 905 910 920 952 963 1006 1009 1020 1027 1033 1039 1047 1204 1215 1219 1256 1299 1325 1350 1357 1371 1376 1389 1402 1431 1441 1460 1463 1986 2937 2999 3010 3027 3029 3127 3127 3131 3135 3140 3142 3153 3154", "to_the_nearest_spectators_Å": ["H17–O(l) 2.46", "H5–O(l) 2.47", "H23–O(l) 2.67"], "structure_Å": "Ru1 0.00 0.00 4.80; C2 3.25 -0.48 4.30; H3 3.41 0.51 3.86; H4 4.18 -0.78 4.82; H5 3.07 -1.19 3.48; C6 2.11 -0.47 5.27; C7 1.68 0.63 6.09; H8 2.10 1.63 6.05; C9 0.58 0.22 6.90; H10 0.05 0.82 7.63; C11 0.32 -1.16 6.60; H12 -0.45 -1.79 7.06; C13 1.26 -1.58 5.60; H14 1.32 -2.57 5.15; C15 -0.35 2.69 3.49; H16 -0.70 3.34 4.30; H17 0.62 2.91 3.05; H18 -1.19 3.51 2.35; C19 -0.90 1.40 3.37; C20 -0.31 0.27 2.64; H21 0.64 0.32 2.09; C22 -0.97 -0.93 3.08; H23 -0.74 -1.94 2.75; C24 -2.00 -0.56 4.01; H25 -2.69 -1.25 4.48; C26 -1.95 0.85 4.20; H27 -2.61 1.43 4.84; O28 -1.66 3.87 1.48; Ru(s) -0.52 4.79 -0.05; Ru(s) -1.75 2.54 -0.14; Ru(s) -3.10 4.80 -0.05; O(l) 2.20 3.21 1.18; O(l) 2.16 -1.43 1.21; O(l) -1.86 -3.79 1.18"}}, "notes": ["Some of the clean face's values are from a cell of another width."], "run_times": ["a search for a fragment's layers with the learned potential PET-MAD (137 atoms): 3,325 s on 16 vCPUs (AMD EPYC).", "anneals by molecular dynamics, and relaxations with a learned potential, and not DFT (112 atoms): 113 s on one shared H100.", "relaxations with a learned potential, and not DFT (112 atoms): 1 s on one shared H100.", "rev-vdW-DF2 relaxation of a slab in our DFT code, 4 runs (112 atoms): 83 to 99 s each on 16 vCPUs (AMD EPYC).", "rev-vdW-DF2 single point on a slab in our DFT code, with a search for lower electronic states, 3 runs (112 atoms): 66 to 700 s each on 16 vCPUs (AMD EPYC).", "a search for a fragment's poses with the learned potential PET-MAD (127 atoms): 1,724 s on 16 vCPUs (Intel Xeon).", "a search for a step's saddles with the learned potential PET-MAD, 2 runs (128 to 140 atoms): 1,931 to 2,540 s each on 16 vCPUs (AMD EPYC, Intel Xeon).", "a search for a fragment's poses among spectators with the learned potential PET-MAD (139 atoms): 541 s on 16 vCPUs (Intel Xeon).", "rev-vdW-DF2 search for a saddle and its ends in our DFT code, with the learned potential PET-MAD choosing the steps (140 atoms): 8,039 s on 16 vCPUs (Intel Xeon).", "r²SCAN+rVV10 single point on a slab in our DFT code, with a search for lower electronic states, 2 runs (112 to 140 atoms): 411 to 1,697 s each on 16 vCPUs (AMD EPYC, Intel Xeon).", "optB88-vdW single point on a slab in our DFT code, with a search for lower electronic states, 2 runs (112 to 140 atoms): 93 to 137 s each on 16 vCPUs (AMD EPYC).", "RPBE single point on a slab in our DFT code, with a search for lower electronic states, 2 runs (112 to 140 atoms): 111 to 249 s each on 16 vCPUs (AMD EPYC, Intel Xeon).", "a run of our DFT code that needed more memory (140 atoms): 423 s on 16 vCPUs (AMD EPYC).", "rev-vdW-DF2 single point on a slab in our DFT code, with a search for lower electronic states (140 atoms): 916 s on 32 vCPUs (AMD EPYC).", "rev-vdW-DF2 force constants of an adsorbate by finite differences in our DFT code, 5 runs (140 atoms): 1,196 to 2,921 s each on 16 vCPUs (AMD EPYC, Intel Xeon)."]}